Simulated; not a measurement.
{"material": "amorphous SiO₂/largely crystalline HfO₂ with an oxide layer of 75% In and 25% Ti", "family": "dipole layers between amorphous silica and largely crystalline hafnia", "design": {"dopant": "In", "codopant": "Ti", "share": 25}, "added_cations_1e14_per_cm2": {"In": 5.44, "Ti": 1.81}, "method": "Learned potentials made this structure. NEP89 quenched the two films, and PET-MAD relaxed them, and then, with every mass set to 25 u, melted the middle of the stack at 5000 K, held it at 3200 K for 4.5 ps, cooled it to 1400 K in 9 ps and then to 100 K, and relaxed it. r²SCAN at 500 eV (PAW, Γ point, dipole correction) then relaxed it for up to 12 steps, towards 0.12 eV/Å. Atoms tagged 0 stayed where the potentials put them, and those tagged 2 moved as one body. The undoped stacks' and crystalline oxides' values were calculated beforehand in the DFT code, with the same PAW files. A threshold shift is the vacuum step of a blank, which is the same stack with a layer of HfO₂, less this stack's.", "check_against_measurements": "This method missed its check: for six elements, differences between mean shifts were 0.32 V off, where 0.25 was allowed and predicting no change gives 0.44. That supports a large change's direction, and not its size. The other quantities are unchecked. No measured shift was compared for In. Measured with Ti alone, in other stacks: about +0.25 V for 1 nm of its oxide (Maeng et al., Applied Physics Letters 96, 082905, 2010).", "limits": "There is no silicon channel, gate metal or fixed charge, and the layer was put at the interface by hand. The potentials have no explicit long-range electrostatics. PET-MAD's energies favour large dipoles more than r²SCAN's do, so it probably exaggerates differences between layers. The slab's free faces can set its gap. The melt's height is fixed by an assumed volume for each oxide, which the added thickness mostly repeats.", "note": "This is one small glass. Its step scatters from glass to glass by 0.6 to 1.2 V, depending on the layer, so only the mean of many is a prediction. A state's shares are as the DFT code divides it among the atoms, and another division would give other shares.", "zero_of_the_shifts": "The blank only adds HfO₂ to HfO₂, which should shift nothing, yet its vacuum step lies 0.26 ± 0.05 V from that of the stack with no layer, for an unknown cause. So the zero of these shifts is unsure by about that much, and those from the blank were mostly more negative than the measured ones. This layer's mean shift is negative from the blank and positive from the stack with no layer, so the calculation doesn't show which way it moves a threshold.", "threshold_shift_of_all_cells_V": {"mean": -0.043, "standard_error": 0.065, "cells": 127, "mean_from_the_stack_with_no_layer": 0.22}, "r2SCAN": {"vacuum_step_hafnia_less_silica_eV": -1.577, "slab_gap_eV": 3.288, "highest_filled_state_shares": {"Si": 0.0, "O": 0.96, "Hf": 0.02, "In": 0.01, "Ti": 0.01}, "lowest_empty_state_shares": {"Si": 0.03, "O": 0.56, "Hf": 0.03, "In": 0.36, "Ti": 0.01}, "threshold_shift_V": 0.204, "largest_force_left_eV_per_angstrom": 0.091, "dopants": {"In": {"effective_coordination_number": 4.6, "oxygen_bond_angstrom": 2.131, "share_of_its_oxygens_on_Si": 0.24, "share_of_its_oxygens_on_Hf": 0.67}, "Ti": {"effective_coordination_number": 3.91, "oxygen_bond_angstrom": 1.814, "share_of_its_oxygens_on_Si": 0.38, "share_of_its_oxygens_on_Hf": 0.5}}, "Si_O_Si_bridges": 44, "oxygens_on_one_Si": 8, "O_O_bonds": 0}, "structure_from_the_learned_potentials": {"cell_angstrom": [10.5, 10.5, 29.0], "elements": "Si Si Si O Si O Si O O O O Si Si Si Si O O Si O Si Si O O Si O Si O O Si O O Si O Si O Si Si O Si Si Si O O O O O O O O Si O O O O Si O O O O O O O O O O O O O O O O O O Hf Hf O O O O O O O O O Hf O O O O O O O O Hf O O O Hf O Hf O O Hf O Hf Hf Hf O O O Hf O O Hf Hf O O Hf O O Hf Hf O O O Hf Hf O O Hf Hf O Hf O O O O Hf Hf O O Hf O O O O In O O O O In O In O Ti In O O In O In Ti O O", "tags": "101111000111011101011101101001101000010001110000010101001001000001010111211112112111222122212111221211221122222222112222112121111211212112121221111111111111111111111", "positions_angstrom": [[2.652, 5.202, 11.179], [4.583, 10.281, 6.195], [7.308, 6.829, 10.873], [3.928, 6.465, 14.899], [3.673, 9.625, 13.306], [9.432, 10.237, 17.834], [7.96, 3.932, 8.58], [3.571, 0.845, 5.437], [2.392, 4.998, 7.699], [3.794, 0.372, 14.377], [6.049, 6.866, 9.816], [9.17, 8.819, 11.934], [2.43, 1.911, 5.954], [2.167, 0.782, 11.306], [4.746, 2.916, 10.632], [1.172, 4.556, 11.589], [4.439, 0.126, 7.798], [0.783, 3.181, 12.366], [9.932, 1.533, 7.453], [7.396, 4.083, 11.533], [9.75, 0.959, 11.151], [5.095, 8.931, 13.141], [4.771, 2.489, 8.975], [2.776, 6.797, 13.872], [3.453, 3.861, 10.854], [3.667, 1.329, 8.599], [2.931, 6.21, 9.931], [2.744, 3.464, 5.525], [8.448, 7.494, 6.751], [9.997, 8.344, 13.234], [3.02, 0.979, 9.985], [3.612, 7.319, 6.482], [7.556, 3.217, 12.917], [7.721, 10.218, 6.013], [0.664, 5.128, 5.833], [2.115, 6.365, 8.53], [6.062, 6.389, 8.22], [0.433, 3.407, 13.952], [2.249, 4.91, 6.074], [8.604, 1.15, 8.307], [9.87, 1.815, 5.849], [5.972, 3.895, 10.829], [10.053, 8.432, 10.601], [8.594, 6.422, 9.973], [9.361, 3.34, 5.512], [0.924, 1.578, 5.384], [7.606, 2.42, 8.122], [9.434, 7.773, 8.029], [8.337, 8.736, 5.711], [9.845, 7.279, 9.475], [4.711, 6.505, 7.36], [7.305, 5.652, 11.983], [7.852, 10.403, 7.626], [0.708, 0.395, 10.78], [9.651, 4.77, 6.255], [9.295, 4.494, 7.828], [0.639, 6.399, 9.179], [6.132, 10.405, 5.668], [3.072, 6.178, 5.425], [9.571, 1.745, 16.122], [4.128, 8.732, 5.895], [7.008, 7.414, 7.445], [8.808, 6.131, 5.921], [6.715, 4.896, 8.21], [2.352, 7.602, 7.491], [2.608, 8.46, 13.864], [8.712, 0.802, 5.27], [3.076, 6.094, 12.462], [2.51, 1.845, 7.581], [8.844, 0.923, 9.847], [8.33, 3.848, 10.197], [9.966, 2.44, 11.769], [8.582, 1.593, 23.657], [3.263, 6.649, 19.601], [8.279, 10.1, 19.591], [1.315, 10.05, 18.682], [2.881, 10.05, 11.999], [8.552, 3.343, 21.702], [2.078, 4.874, 19.574], [6.738, 2.42, 15.512], [0.897, 8.579, 23.73], [4.182, 8.556, 19.966], [4.065, 10.229, 18.021], [7.21, 7.33, 14.67], [4.706, 5.081, 22.187], [8.586, 8.585, 23.666], [8.549, 10.332, 21.71], [5.114, 8.86, 16.181], [5.826, 3.334, 21.89], [3.336, 1.585, 23.669], [8.555, 6.843, 21.701], [4.452, 1.596, 20.109], [0.582, 6.837, 21.901], [3.504, 3.345, 19.551], [2.04, 1.922, 19.185], [9.801, 5.164, 20.084], [3.338, 8.576, 23.657], [7.296, 6.834, 23.283], [9.583, 1.422, 20.002], [9.962, 5.089, 22.188], [6.164, 5.287, 16.27], [7.255, 10.17, 14.873], [7.29, 3.338, 23.283], [3.303, 6.814, 21.709], [8.178, 6.749, 19.54], [3.027, 0.143, 19.62], [9.962, 8.584, 22.2], [3.296, 10.338, 21.712], [3.297, 3.325, 21.703], [3.336, 5.072, 23.663], [9.963, 1.586, 22.195], [0.895, 1.587, 23.725], [0.893, 5.087, 23.721], [7.294, 10.336, 23.291], [5.553, 8.647, 18.254], [9.671, 7.86, 15.958], [0.574, 3.336, 21.904], [2.047, 10.332, 23.3], [6.147, 8.582, 23.714], [0.575, 10.334, 21.917], [8.789, 3.362, 19.59], [8.0, 6.456, 16.212], [6.141, 5.085, 23.712], [1.364, 9.016, 16.168], [8.583, 5.093, 23.654], [0.637, 5.229, 18.254], [4.17, 5.28, 16.433], [7.01, 8.491, 19.962], [7.44, 4.855, 19.1], [2.046, 6.828, 23.294], [0.162, 8.506, 17.849], [4.285, 6.78, 17.891], [4.705, 1.586, 22.193], [9.615, 8.539, 19.852], [6.143, 1.591, 23.716], [7.658, 2.233, 18.346], [7.112, 7.332, 17.807], [4.714, 8.58, 22.19], [0.352, 1.354, 17.898], [5.821, 10.335, 21.906], [1.81, 1.404, 16.472], [2.046, 3.332, 23.291], [5.828, 6.831, 21.892], [4.522, 5.107, 20.136], [6.831, 10.228, 18.147], [10.35, 3.345, 18.258], [1.938, 3.157, 15.399], [1.985, 2.069, 12.294], [1.99, 4.777, 16.759], [8.884, 4.738, 15.944], [9.034, 10.428, 12.154], [3.122, 10.162, 16.224], [3.919, 3.57, 14.953], [8.764, 3.128, 14.71], [7.679, 8.204, 11.67], [6.177, 8.792, 14.675], [5.301, 2.34, 13.909], [1.278, 6.464, 14.444], [9.564, 6.605, 18.002], [6.529, 3.628, 17.412], [4.842, 1.887, 11.916], [7.77, 0.738, 16.546], [0.467, 8.074, 14.737], [4.454, 3.642, 17.807], [1.529, 7.177, 18.595]]}, "structure_after_r2SCAN": {"cell_angstrom": [10.5, 10.5, 29.0], "elements": "Si Si Si O Si O Si O O O O Si Si Si Si O O Si O Si Si O O Si O Si O O Si O O Si O Si O Si Si O Si Si Si O O O O O O O O Si O O O O Si O O O O O O O O O O O O O O O O O O Hf Hf O O O O O O O O O Hf O O O O O O O O Hf O O O Hf O Hf O O Hf O Hf Hf Hf O O O Hf O O Hf Hf O O Hf O O Hf Hf O O O Hf Hf O O Hf Hf O Hf O O O O Hf Hf O O Hf O O O O In O O O O In O In O Ti In O O In O In Ti O O", "tags": "101111000111011101011101101001101000010001110000010101001001000001010111211112112111222122212111221211221122222222112222112121111211212112121221111111111111111111111", "positions_angstrom": [[2.668, 5.074, 11.131], [4.583, 10.281, 6.195], [7.304, 6.769, 10.874], [3.812, 6.109, 14.892], [3.723, 9.332, 13.129], [9.342, 9.619, 17.636], [7.96, 3.932, 8.58], [3.571, 0.845, 5.437], [2.392, 4.998, 7.699], [3.914, 0.039, 14.23], [6.047, 6.837, 9.82], [9.13, 8.781, 11.926], [2.43, 1.911, 5.954], [2.174, 0.62, 11.256], [4.76, 2.844, 10.612], [1.202, 4.439, 11.61], [4.439, 0.126, 7.798], [0.823, 3.035, 12.334], [9.932, 1.533, 7.453], [7.372, 4.015, 11.537], [9.759, 0.876, 11.111], [5.086, 8.547, 12.911], [4.771, 2.489, 8.975], [2.765, 6.545, 13.797], [3.411, 3.706, 10.806], [3.667, 1.329, 8.599], [2.937, 6.125, 9.916], [2.744, 3.464, 5.525], [8.448, 7.494, 6.751], [9.95, 8.248, 13.195], [3.017, 0.885, 9.949], [3.612, 7.319, 6.482], [7.543, 3.061, 12.854], [7.721, 10.218, 6.013], [0.664, 5.128, 5.833], [2.115, 6.365, 8.53], [6.062, 6.389, 8.22], [0.452, 3.112, 13.922], [2.249, 4.91, 6.074], [8.604, 1.15, 8.307], [9.87, 1.815, 5.849], [5.906, 3.895, 10.902], [10.007, 8.425, 10.587], [8.593, 6.389, 9.963], [9.361, 3.34, 5.512], [0.924, 1.578, 5.384], [7.606, 2.42, 8.122], [9.434, 7.773, 8.029], [8.337, 8.736, 5.711], [9.833, 7.265, 9.47], [4.711, 6.505, 7.36], [7.335, 5.585, 11.974], [7.852, 10.403, 7.626], [0.701, 0.285, 10.73], [9.651, 4.77, 6.255], [9.295, 4.494, 7.828], [0.648, 6.413, 9.194], [6.132, 10.405, 5.668], [3.072, 6.178, 5.425], [9.569, 1.116, 15.879], [4.128, 8.732, 5.895], [7.008, 7.414, 7.445], [8.808, 6.131, 5.921], [6.715, 4.896, 8.21], [2.352, 7.602, 7.491], [2.67, 8.216, 13.82], [8.712, 0.802, 5.27], [3.199, 5.926, 12.392], [2.51, 1.845, 7.581], [8.824, 0.858, 9.836], [8.289, 3.803, 10.192], [9.995, 2.364, 11.689], [8.405, 0.903, 23.456], [3.147, 5.981, 19.4], [8.168, 9.457, 19.387], [1.171, 9.407, 18.586], [2.855, 9.832, 11.894], [8.375, 2.654, 21.502], [1.962, 4.199, 19.323], [6.762, 1.884, 15.321], [0.72, 7.889, 23.53], [4.052, 7.897, 19.79], [3.939, 9.528, 17.828], [7.166, 6.793, 14.483], [4.529, 4.391, 21.986], [8.408, 7.895, 23.466], [8.372, 9.642, 21.51], [5.114, 8.336, 15.956], [5.649, 2.644, 21.69], [3.159, 0.895, 23.468], [8.378, 6.153, 21.501], [4.32, 0.926, 19.91], [0.405, 6.147, 21.701], [3.394, 2.677, 19.325], [1.957, 1.258, 18.921], [9.671, 4.487, 19.877], [3.161, 7.886, 23.456], [7.119, 6.144, 23.082], [9.413, 0.757, 19.835], [9.785, 4.399, 21.988], [6.097, 4.702, 16.039], [7.293, 9.623, 14.655], [7.114, 2.649, 23.082], [3.126, 6.124, 21.508], [8.056, 6.081, 19.34], [2.916, -0.54, 19.425], [9.785, 7.894, 21.999], [3.12, 9.648, 21.512], [3.12, 2.635, 21.502], [3.159, 4.382, 23.462], [9.786, 0.896, 21.994], [0.718, 0.897, 23.525], [0.716, 4.397, 23.52], [7.116, 9.646, 23.09], [5.464, 8.011, 18.069], [9.58, 7.303, 15.831], [0.397, 2.646, 21.704], [1.87, 9.642, 23.1], [5.97, 7.892, 23.514], [0.398, 9.644, 21.716], [8.697, 2.685, 19.385], [7.919, 5.872, 16.019], [5.964, 4.395, 23.512], [1.28, 8.514, 16.084], [8.406, 4.403, 23.453], [0.523, 4.566, 18.004], [4.101, 4.725, 16.228], [6.882, 7.838, 19.758], [7.323, 4.196, 18.9], [1.868, 6.138, 23.093], [0.066, 7.868, 17.73], [4.238, 6.165, 17.738], [4.528, 0.896, 21.992], [9.488, 7.88, 19.667], [5.966, 0.902, 23.515], [7.576, 1.614, 18.095], [7.024, 6.697, 17.61], [4.537, 7.89, 21.99], [0.32, 0.703, 17.635], [5.644, 9.645, 21.706], [1.804, 0.777, 16.234], [1.869, 2.642, 23.091], [5.651, 6.141, 21.692], [4.386, 4.429, 19.935], [6.74, 9.6, 17.939], [10.277, 2.661, 18.068], [2.001, 2.542, 15.214], [2.01, 1.888, 12.278], [1.932, 4.184, 16.554], [8.888, 4.182, 15.856], [9.034, 10.392, 12.161], [3.142, 9.564, 15.957], [3.914, 3.152, 14.734], [8.808, 2.614, 14.574], [7.648, 8.149, 11.681], [6.178, 8.284, 14.444], [5.377, 1.998, 13.744], [1.233, 6.18, 14.202], [9.461, 5.973, 17.826], [6.43, 3.043, 17.216], [4.898, 1.699, 11.769], [7.73, 0.155, 16.363], [0.352, 7.705, 14.658], [4.351, 3.015, 17.582], [1.438, 6.511, 18.376]]}, "run_times": ["melt and quench of 2 cells with the learned potential PET-MAD, 64 runs (165 atoms): 2,012 to 5,506 s each on 4 vCPUs (AMD EPYC, Intel Xeon).", "r²SCAN relaxation, 127 runs (165 atoms): 102 to 1,129 s each on 16 vCPUs (AMD EPYC, Intel Xeon).", "HSE06 single point, 4 runs (165 atoms): 474 to 1,427 s each on 16 vCPUs (AMD EPYC, Intel Xeon)."]}